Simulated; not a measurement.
{"formula": "MgInSi", "space_group": "P2_1/m", "property": "Bader charges", "method": {"name": "r²SCAN, with Bader's analysis of the density", "program": "our DFT code", "known_error": "In our tests on over 100 crystals, our DFT code's and VASP's mean charges of an element differed by 0.01 e in the median, and by about 0.3 e at most, in perchlorates, where our DFT code's match a calculation with all the electrons."}, "notes": ["A Bader charge is not an oxidation state: in a salt it's usually smaller, and in an alloy it also counts how the atoms share the space.", "Our own script averages the atoms' charges, and gives any maximum of the density on a bond between two like atoms of a non-metal or metalloid to those atoms.", "Electrons between the atoms, as in an electride, count as an atom's unless the density has a maximum there."], "values": {"mean_charges_e": {"Mg": 1.56, "In": -0.48, "Si": -1.08}, "mean_basin_volumes_Å3": {"Mg": 7.0, "In": 30.9, "Si": 28.0}}, "structure": {"cell": {"a": 5.261, "b": 3.689, "c": 6.979, "beta": 103.39}, "sites": [["Mg", "2e", 0.1692, 0.25, 0.1853], ["In", "2e", 0.7427, 0.25, 0.4624], ["Si", "2e", 0.6355, 0.25, 0.0644]], "relaxed_in": "r²SCAN", "starting_structure": "a calculated one from the Alexandria database"}, "ground_state": {"method": "r²SCAN", "program": "our DFT code", "energy_above_hull_meV_per_atom": 81, "magnetic_order": "none"}, "run_times": {"this_property": ["Our DFT code, r²SCAN single point with Bader charges (6 atoms, 672 k-points): 17 s on 4 vCPUs (AMD EPYC)."]}}